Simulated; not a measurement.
{"formula": "GdRuO4", "space_group": "C2/c", "property": "electronic permittivity and Born charges", "method": {"name": "HSE06 perturbation theory, with the ions held, on the structure from r²SCAN, in its magnetic order and averaged over that order's domains", "program": "dft", "known_error": "In our tests of HSE06 on 15 magnetic insulators, beside four in which it gave no value or didn't finish, the electronic permittivity was typically 6% from the measured one, and no crystal's mean error was much over 10%, except in two compounds of Eu, whose values were 20 and 51% too high, but no tested crystal had a moment on a 4d or 5d metal."}, "notes": ["The indices and the reflectance, at normal incidence, hold well below the gap and above the vibrations, and the polarisability is by Clausius and Mossotti's relation. A single permittivity is a mean over directions, and the single index and the reflectance follow from the mean electronic permittivity. The principal indices are listed lowest first, and the birefringence is their spread.", "Tensors have x along a and y in the plane of a and b, and a Born tensor is that of the atom at its site's listed position, with a row for each direction of the field. An element's sites are numbered in the structure's order.", "The structure's stability wasn't tested in HSE06.", "The remaining notes are on the crystal's structure and ground state.", "r²SCAN can choose the wrong magnetic order, or give one to a crystal that really has none."], "caution": "Some of these results are doubtful; see the notes after them.", "values": {"electronic_permittivity": 5.87, "refractive_index": 2.42, "principal_refractive_indices": [2.241, 2.348, 2.66], "birefringence": 0.419, "reflectance_below_the_gap": 0.173, "electronic_polarisability_Å3_per_formula_unit": 10.9, "electronic_permittivity_tensor": [[6.35, 0, -0.98], [0, 5.52, 0], [-0.98, 0, 5.75]], "born_charges_e": [{"site": "Gd", "mean": 4.67, "tensor": [[5.42, 0, 0.19], [0, 3.97, 0], [0.57, 0, 4.61]]}, {"site": "Ru", "mean": 5.17, "tensor": [[5.39, 0, -1.67], [0, 4.91, 0], [-2.03, 0, 5.2]]}, {"site": "O1", "mean": -2.47, "tensor": [[-3.42, 1.18, 0.51], [1.31, -2.65, -0.81], [0.51, -0.65, -1.34]]}, {"site": "O2", "mean": -2.44, "tensor": [[-1.98, 0.58, 0.23], [0.62, -1.78, -0.42], [0.22, -0.5, -3.57]]}]}, "structure": {"cell": {"a": 6.791, "b": 10.847, "c": 5.009, "beta": 127.02}, "sites": [["Gd", "4e", 0, 0.1361, 0.25], ["Ru", "4e", 0, 0.5835, 0.25], ["O", "8f", 0.146, 0.2976, 0.6566], ["O", "8f", 0.2325, 0.4611, 0.2269]], "relaxed_in": "r²SCAN", "starting_structure": "a calculated one from the Open Quantum Materials Database"}, "ground_state": {"method": "r²SCAN", "program": "dft", "energy_above_hull_meV_per_atom": 51, "magnetic_order": "antiferromagnetic"}, "notes_on_the_results": {"notes": ["Where the gap without exact exchange is narrow or closed, as it is here, HSE06's electronic permittivity can be far off.", "The remaining notes are on the crystal's structure and ground state.", "The crystal lies 51 meV per atom above another structure of this formula, one built by analogy with a form of SmRuO₄, in space group P2_1/c.", "In its magnetic order, a distortion shifts atoms by up to 0.01 Å, which is averaged out in the structure that is given.", "Without a U, the gap in r²SCAN of a compound with moments on an open d shell can be several times too narrow.", "The ground state leaves out spin–orbit coupling, which is strong on Ru, and can change or remove the moments, and with them the order and any gap."]}, "run_times": {"this_property": ["HSE06 single point (24 atoms, 30 k-points, spin-polarised): 69 s on 16 vCPUs (Intel Xeon).", "HSE06 DFPT permittivity and Born charges with their ground state (24 atoms, 30 k-points, further k-points of its own for the field's response, spin-polarised): 21 min on 32 vCPUs (Intel Xeon).", "Together these used 12 vCPU-hours."]}}